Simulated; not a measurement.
{"formula": "Li8TaNb7O24", "space_group": "R3", "property": "Seebeck coefficient against doping and temperature", "of": {"carriers": "electrons"}, "method": {"name": "Boltzmann equation at a constant relaxation time, on r²SCAN's bands with spin–orbit coupling", "program": "The DFT code and BoltzTraP2 26.3.1"}, "notes": ["But for a few atoms, the crystal's cell is nearly 4 copies of a smaller one. The smaller cell's bands and phonon branches are folded into this one's zone, so a gap may be direct, or a state or mode lie at Γ, only by that folding.", "BoltzTraP2 interpolated the bands from 143 k-points that symmetry leaves distinct, and misses further points near the edges by about 3 meV.", "Each mass is that of one parabolic band with as many electrons and the same conductivity or Seebeck coefficient.", "The values without an axis are for grains of all orientations side by side.", "While one sign of carrier conducts, the coefficient depends on how the relaxation time changes with energy, and not on its length. The second set of values has scattering in proportion to the density of states, which in doped crystals missed measurements by more, nearly always falling short, and sometimes had the wrong sign.", "Doping only moves the Fermi level in the static crystal's bands, which is crude at 10²¹ per cm³. Phonon drag and polarons are left out, and whether the crystal can be so doped or so heated isn't calculated.", "The remaining notes are on the crystal's structure and ground state.", "In a wide-gap oxide of Ti, V, Nb, Ta, Mo or W, the gap in r²SCAN is typically 0 to 15% below the measured edge of absorption, by our tests."], "caution": "Some of these results are doubtful; see the notes after them.", "values": {"net_doping_per_cm3": [1e+18, 1e+19, 1e+20, 1e+21], "seebeck_coefficient_microvolt_per_K": {"300 K": [-722, -524, -330, -158], "600 K": [-811, -612, -415, -221], "900 K": [-841, -643, -444, -246]}, "seebeck_coefficient_with_scattering_by_density_of_states_microvolt_per_K": {"300 K": [-638, -440, -249, -97], "600 K": [-755, -556, -360, -177], "900 K": [-808, -609, -412, -219]}, "seebeck_coefficient_by_axis_microvolt_per_K": {"a": {"300 K": [-718, -520, -325, -155], "600 K": [-808, -609, -412, -218], "900 K": [-838, -640, -442, -243]}, "c": {"300 K": [-728, -530, -336, -162], "600 K": [-814, -616, -418, -224], "900 K": [-844, -645, -447, -248]}}, "conductivity_over_relaxation_time_1e18_per_ohm_m_s": {"300 K": [0.011, 0.11, 1.1, 10], "600 K": [0.0092, 0.092, 0.91, 8.7], "900 K": [0.0076, 0.076, 0.76, 7.3]}, "conductivity_over_relaxation_time_by_axis_1e18_per_ohm_m_s": {"a": {"300 K": [0.0095, 0.095, 0.93, 8.3], "600 K": [0.0074, 0.074, 0.74, 7.0], "900 K": [0.0061, 0.061, 0.6, 5.8]}, "c": {"300 K": [0.015, 0.15, 1.5, 14], "600 K": [0.013, 0.13, 1.3, 12], "900 K": [0.011, 0.11, 1.1, 10]}}, "fermi_level_above_the_conduction_band_bottom_eV": {"300 K": [-0.15, -0.09, -0.03, 0.05], "600 K": [-0.36, -0.25, -0.12, 0.0], "900 K": [-0.6, -0.42, -0.24, -0.05]}, "conductivity_mass_in_electron_masses": {"300 K": [2.5, 2.5, 2.5, 2.8], "600 K": [3.1, 3.1, 3.1, 3.2], "900 K": [3.7, 3.7, 3.7, 3.9]}, "seebeck_mass_in_electron_masses": {"300 K": [5.9, 5.9, 6.0, 6.6], "600 K": [5.8, 5.8, 5.8, 5.7], "900 K": [4.9, 4.9, 4.9, 4.7]}, "highest_power_factor_over_relaxation_time_1e10_W_per_m_K2_s": {"300 K": 25, "600 K": 42, "900 K": 44}, "doping_at_that_power_factor_per_cm3": {"300 K": 1e+21, "600 K": 1e+21, "900 K": 1e+21}, "seebeck_coefficient_at_that_power_factor_microvolt_per_K": {"300 K": -158, "600 K": -221, "900 K": -246}, "gap_of_these_bands_eV": 3.96}, "structure": {"cell": {"a": 10.274, "c": 13.874}, "sites": [["Li", "3a", 0, 0, 0], ["Li", "3a", 0, 0, 0.4978], ["Li", "9b", 0.0001, 0.4999, 0.4984], ["Li", "9b", 0.1666, 0.8326, 0.3323], ["Ta", "3a", 0, 0, 0.7836], ["Nb", "3a", 0, 0, 0.2802], ["Nb", "9b", 0.0021, 0.5017, 0.281], ["Nb", "9b", 0.1666, 0.8334, 0.1135], ["O", "9b", 0.0222, 0.1717, 0.2171], ["O", "9b", 0.022, 0.3508, 0.7168], ["O", "9b", 0.0225, 0.6721, 0.2174], ["O", "9b", 0.0237, 0.8515, 0.7173], ["O", "9b", 0.1494, 0.4777, 0.217], ["O", "9b", 0.1497, 0.6719, 0.7173], ["O", "9b", 0.1616, 0.0185, 0.8834], ["O", "9b", 0.1615, 0.1445, 0.3839]], "relaxed_in": "r²SCAN", "starting_structure": "an ordered model of a disordered alloy, made by putting other elements into a structure from the Materials Project or the Crystallography Open Database and relaxing it with the learned potential PET-OMat"}, "ground_state": {"method": "r²SCAN", "program": "dft", "energy_above_hull_meV_per_atom": 0, "magnetic_order": "none"}, "notes_on_the_results": {"notes": ["The bands have a gap of 3.96 eV, against a gap of 4.01 eV without spin–orbit coupling.", "Within 0.3 eV of their bottom, the conduction bands have minima at a point near k = (0.23, 0.23, 0) (one valley, with one spin), at a point near k = (0.02, 0.42, 0.23) (one valley, with one spin, 0.03 eV higher), at a point near k = (0.21, 0.25, 0.02) (one valley, with one spin, 0.07 eV higher), at a point near k = (0.48, −0.44, 0.17) (6 valleys, with one spin, 0.07 eV higher) and further off at other points. Here k is in the reciprocal axes of the conventional cell. Valleys with a barrier of under 15 meV between them count as one. Where the coupling parts the spins, a valley that is named for a point may lie beside it.", "The highest power factor is sought among the dopings of 10¹⁷ to 10²¹ per cm³ that give the coefficient the carriers' own sign, and leave the Fermi level within 0.5 eV of the gap. At 300, 600 and 900 K it is still rising at one of those limits."], "on_the_method": {"known_error": "In our only tests with gaps over 1 eV in r²SCAN, on three oxides and TiCoSb, whose gaps reach 2.2 eV, it fell short of all 14 measured coefficients, typically by a third."}}, "run_times": {"this_property": ["r²SCAN+SOC single point with band energies, 3 runs (40 atoms, 3×3×3 k-mesh): from 47 s (bands at 20 k-points) to 2.6 min (bands at 82 k-points) on 16 vCPUs (AMD EPYC), summing to 5.6 min.", "BoltzTraP2, band interpolation and Boltzmann transport (40 atoms, 84 bands, 143 irreducible k-points): 8 s on 4 vCPUs (AMD EPYC).", "BoltzTraP2, band interpolation and search for valleys (40 atoms, 84 bands, 143 irreducible k-points): 2 s on 4 vCPUs (AMD EPYC).", "Together these used 90 vCPU-minutes."]}}